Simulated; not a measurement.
{"formula": "HfTi3", "space_group": "P6_3/mmc", "property": "optical response and colour of a metal", "method": {"name": "r²SCAN", "program": "dft", "known_error": "In our tests on 21 metals, its reflectance near 633 nm missed the measured one by 4 percentage points in the median, but by 19 to 28 in copper, TiN and AuAl₂, and in an earlier test by 38 in VN."}, "notes": ["The spectrum is that of independent particles, without local fields or spin–orbit coupling. The free electrons' damping isn't calculated, but taken as 0.1 eV. The transitions between bands are smeared by 0.1 eV, and their lifetimes, which would smooth peaks and dips, are left out.", "A reflectance is a flat surface's at normal incidence, and the colour is that of its mirror reflection in daylight. They and ε are means over polarisations. The film is free-standing and has that mean ε, and the sunlight is AM1.5G. The sphere is far smaller than the wavelength, and a value for a range is a mean over photon energy.", "The lowest plasmon is taken as the first energy at which ε₁ rises through zero with an ε₂ under 2, or under 5 if that zero is sharp. The strongest peak of energy loss can lie far higher. Over 8 eV ε₁ often grazes zero, so the plasmon can be many eV wide, and another zero could have counted. Its energy hasn't been tested against measurement."], "values": {"unscreened_plasma_energy_of_free_electrons_eV": 3.64, "polarisation_of_plasmon_and_onset": "none, as they are those of the mean ε", "lowest_plasmon_eV": 9.53, "interband_onset_eV": null, "reflectance_percent": {"450 nm": 58, "550 nm": 62, "633 nm": 59, "650 nm": 60}, "permittivity_at_633_nm": {"ε1": 2.0, "ε2": 27}, "interband_ε2": {"0.5 eV": 32, "0.75 eV": 49, "1 eV": 40, "1.25 eV": 34, "1.5 eV": 32, "2 eV": 27, "3 eV": 15, "5 eV": 7.9}, "colour_CIELAB": {"L*": 82, "a*": -2, "b*": 2, "C*": 3}, "sunlight_absorbed_by_an_opaque_piece_percent": 40, "daylight_through_a_10_nm_film_percent": 16, "width_of_hyperbolic_range_eV": 0.0, "absorption_of_a_small_sphere_in_water_um2_per_um3": {"400 to 700 nm": 13, "700 to 1350 nm": 3.8}, "mean_interband_ε2_from_800_to_2500_nm": 39}, "structure": {"cell": {"a": 6.027, "c": 4.727}, "sites": [["Hf", "2c", "1/3", "2/3", 0.25], ["Ti", "6h", 0.8386, 0.6772, 0.25]], "relaxed_in": "r²SCAN", "starting_structure": "a calculated one from the Materials Project"}, "ground_state": {"method": "r²SCAN", "program": "dft", "energy_above_hull_meV_per_atom": 44, "magnetic_order": "none"}, "notes_on_the_results": {"notes": ["The free electrons' plasma energy is 3.64 eV (3.6 across c and 3.7 along c). The mean ε₁ first rises through zero at 0.51 eV, but with an ε₂ of 43 that is too damped to count as a plasmon. The lowest zero that is sharp, or has little loss, is the plasmon at 9.53 eV.", "Up to 8 eV, the mean ε₂ of the transitions between bands has local peaks of 51 at 0.8 eV and 4.6 at 7.6 eV. It is already over 1 at 0.3 eV, the lowest energy that is looked at, so no onset is given. A clear window, in which it stays under 1 just above the plasmon, is looked for only where the plasmon lies under 5 eV.", "At 633 nm, by axis, ε is 8.1 + 29i across c and −10 + 23i along c. Depending on the polarisation, it reflects 56% across c and 65% along c, a contrast of 9 points.", "The absorption of a small sphere of it in water has no strong, clear peak between 0.5 and 5 eV, but rises to 65 μm² per μm³ by 5 eV. The sphere's plasmon needs ε₁ near −3.5 and a small ε₂.", "From 1.49 eV to 2.15 eV, ε₁ is negative for one polarisation and positive for another, and that is the widest of several such stretches. But to count as hyperbolic it has to be larger in size than ε₂ in both, and no such range is 0.05 eV wide. Within that stretch it comes nearest at 1.77 eV, where ε is 8.5 + 28i across c and −11 + 35i along c."]}, "run_times": {"this_property": ["r²SCAN single point with independent-particle optics (8 atoms, 441 k-points, 84 empty bands, k·p interpolation between the k-points): 33 min on 4 vCPUs (Intel Xeon Platinum 8488C)."]}}